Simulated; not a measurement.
{"formula": "Na2TlBiBr6", "space_group": "R3", "property": "orbital make-up of the electronic states", "method": {"name": "r²SCAN+rVV10, with Löwdin's projections of the states", "program": "our DFT code", "known_error": "In our tests on 61 crystals, our DFT code and VASP agreed within 0.05 eV on a centre and 1 point on a share nine times in ten, but another choice of orbitals often changes a share by 10 to 60% of itself, and typically moves a centre by 0.1 eV, or by 0.3 for an early metal's d and 0.7 for a metal's p."}, "notes": ["Our DFT code projects the states on free atoms' orbitals, made orthogonal by Löwdin's method, and our own script averages over energy, so counts and shares are approximate.", "A shell's centre is the mean energy of the middle 80% of its filled states, over all its element's atoms, and its marks are the means around their 10% and 90% points. Its count includes its share of the bonds, so a formally empty shell has one too.", "Energies are from the valence-band top, and states are counted down to −17 eV. A shell may have gaps between its marks, so its centre is a mean and needn't be a level. Weight in a distant band can pull a mark far out, and the centre too.", "The shares of the highest filled and the lowest empty state are means over any states that are degenerate with them. Those within 0.3 eV can differ, since a flatter band nearby can outweigh that state.", "The rest of the states lies in shells that aren't named, such as most elements' outer s, or in no orbital, as between the atoms. Most metals' empty p shells aren't projected on, so their neighbours' counts and shares take in part of that weight.", "These states are calculated without spin–orbit coupling, which would split Bi 6p, Br 4p and Tl 6p.", "The remaining notes are on the crystal's structure and ground state.", "Without spin–orbit coupling, the gap in r²SCAN+rVV10 of a compound of Pb, Bi or Po can be far wider than the real one, as it is in PbTe and Bi₂Te₃.", "With spin–orbit coupling a gap in r²SCAN+rVV10 is usually too narrow, so it needn't be nearer the real one than the gap without."], "structure": {"cell": {"a": 7.489, "c": 20.328}, "sites": [["Na", "3a", 0, 0, 0], ["Na", "3a", 0, 0, 0.4824], ["Tl", "3a", 0, 0, 0.1952], ["Bi", "3a", 0, 0, 0.6749], ["Br", "9b", -0.0043, 0.3393, 0.4148], ["Br", "9b", 0.0152, 0.6076, 0.2518]], "relaxed_in": "r²SCAN+rVV10", "starting_structure": "a calculated one from the Alexandria database"}, "values": {"filled_shells": {"Tl 6s": {"electrons_per_atom": 2.0, "centre_eV": -3.43, "lower_mark_eV": -4.6, "upper_mark_eV": -0.3}, "Tl 6p": {"electrons_per_atom": 0.8, "centre_eV": null, "lower_mark_eV": null, "upper_mark_eV": -1.3}, "Bi 6s": {"electrons_per_atom": 2.0, "centre_eV": -9.68, "lower_mark_eV": -12.8, "upper_mark_eV": -3.4}, "Bi 6p": {"electrons_per_atom": 2.0, "centre_eV": null, "lower_mark_eV": null, "upper_mark_eV": -2.7}, "Br 4p": {"electrons_per_atom": 5.5, "centre_eV": -1.73, "lower_mark_eV": -3.3, "upper_mark_eV": -0.8}}, "shares_within_0.3_eV_of_the_valence_band_top_percent": {"Br 4p": 73, "Tl 6s": 22, "Bi 6s": 2, "Bi 6p": 1, "the rest": 1}, "shares_within_0.3_eV_of_the_conduction_band_bottom_percent": {"Bi 6p": 53, "Br 4p": 21, "Tl 6p": 15, "the rest": 10}, "shares_of_the_highest_filled_state_percent": {"Br 4p": 72, "Tl 6s": 20, "Bi 6s": 6, "Tl 6p": 1, "Bi 6p": 1, "the rest": 1}, "shares_of_the_lowest_empty_state_percent": {"Bi 6p": 51, "Br 4p": 18, "Tl 6p": 18, "the rest": 13}}, "ground_state": {"method": "r²SCAN+rVV10", "program": "our DFT code", "energy_above_hull_meV_per_atom": 33, "magnetic_order": "none"}, "notes_on_the_results": {"notes": ["Part of Tl 6p lies far down, among the s bands, which pull its lower mark down to −14.1 eV, and can pull its centre too, which comes out at −4.09 eV, so neither is given as a value.", "Part of Bi 6p lies far down, among the s bands, which pull its lower mark down to −12.3 eV, and can pull its centre too, which comes out at −4.06 eV, so neither is given as a value."]}, "run_times": {"this_property": ["Our DFT code, r²SCAN+rVV10 single point with density of states (10 atoms, 4×4×4 k-mesh, 9×9×9 k-mesh for the density of states): 23 s on 16 vCPUs (AMD EPYC)."]}}